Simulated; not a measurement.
{"series": "Selective deposition: each precursor, with no inhibitor, on two surfaces. The first is bare Mo(110), and the second is amorphous SiO₂ with 4.1 F per nm²", "what_changes": "the precursor", "about": "These values are gathered from the members' own records, and the series may have further members that aren't given here. A pair of members is compared in the methods that have both. The methods disagree on it if two put it in opposite orders, each by more than any stated margin, and it's otherwise too close to tell if one is within that margin. Signs are counted likewise. A percentage is null where the mean size is within the margin. Agreement between methods doesn't show that they're right.", "quantities": [{"quantity": "the precursor's binding energy on the first clean surface less that on the second, in eV, which is negative where the first binds it more strongly", "methods_and_checks": ["Plane-wave PAW DFT, on periodic slabs. Learned potentials quenched any glass and proposed the poses and paths, and r²SCAN+rVV10 refined the lowest, so it gives the structures, bond lengths and charges. The other functionals' energies are single points on those structures, with hybrids only where the slab has a gap. A lower pose or path may exist, and only a few sorts of first reaction were searched. This method's transition states missed our check against measurements: r²SCAN+rVV10 put 18 of 19, mostly of small molecules on silicon and metals, lower against the gas than experiments do, and was off by 0.38 eV on average (76% of their mean size, or 3.7 decades in a rate at 250 °C), and rev-vdW-DF2 by 0.30 eV (59%). A second check judged r²SCAN+rVV10's mean errors by pass marks that we fixed beforehand. Its measurements are mostly of small molecules, and its desorptions mostly of weakly bound ones, near 200 K. The 55 free-energy barriers to desorption from metals were 22% off, mostly too high, which passes, but is no better than guessing one value for all (rev-vdW-DF2 was 30% off, mostly too low, and misses). Without Au and Ag r²SCAN+rVV10's error is 32%, which would miss. The 31 on bare oxides and graphite were 18% off, which passes (rev-vdW-DF2 was 29% off, and misses). The 20 prefactors of desorption were 1.5 decades off, mostly too high, which only just passes, but is no better than guessing one value for all. The 16 free-energy barriers to a first reaction on metals were 26% off, mostly too low, which misses (rev-vdW-DF2 was 26% off, mostly too low, and misses). The 14 free-energy barriers to a layer's decomposition on metals were 51% off, mostly too high, which misses, and is no better than guessing one value for all (rev-vdW-DF2 was 50% off, and misses). The worst was four times too high, in a perfect layer that left its fragments no free site, and 3 more layers gave no value. The 10 chances that a precursor reacts at a collision were 4.2 decades off, too high in 8, which misses, and is no better than guessing one value for all (rev-vdW-DF2 was 4.0 decades off, too high in 8, and misses). About half of those references are our estimates from the dose that saturates a face, whereas the calculation is for its best site. The 12 chances that H₂ or CH₄ reacts at a collision with a metal were 1.6 decades off, too high in 12, which passes (rev-vdW-DF2 was 1.0 decades off, too high in 10, and passes). The 43 full layers' densities were 27% off, which misses. On metals the outcome was right for 42 of 43 molecules that react on heating, and 18 of 27 that leave whole, which misses. Another 5 of its slowest cases hadn't ended. No rate was checked for a precursor of Mo, Ru or Hf, on a native oxide, or for any precursor on a layer. These are calculated steps on ideal slabs, and no forecast of whether or where a film grows, even where the methods agree. A rule that we built on such steps called 22 of 50 published cases of selective deposition rightly (44%), where always saying “no selectivity” gets 25."], "members": [{"member": "Mo(CO)₆ [hexacarbonylmolybdenum]", "note": "Its binding on Mo(110) has these doubts. The bound molecule has a bond far longer than in the gas (Mo–C, by 22%), so it's only loosely called whole.", "r²SCAN+rVV10": -4.69, "rev-vdW-DF2": -4.26, "optB88-vdW": -3.68}, {"member": "MoCl₅ [molybdenum pentachloride]", "note": "Its binding on Mo(110) has these doubts. The search for poses also met a reacted state (MoCl₅ → MoCl₃* + Cl* + Cl*) at about -7.7 eV in r²SCAN+rVV10, below the bound molecule and every product on the surface that is given. No path to it is given, so the molecule may be held more firmly than these values and rates suggest.", "r²SCAN+rVV10": -6.11, "rev-vdW-DF2": -5.78, "optB88-vdW": -5.4}]}]}